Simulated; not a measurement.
{"formula": "BaSrCa2Ni", "space_group": "P4/mmm", "property": "plasma frequency and Fermi velocity", "method": {"name": "r²SCAN", "program": "The DFT code and BoltzTraP2 26.3.1", "known_error": "In our tests on 28 metals, its plasma frequencies missed the measured ones by 13% in the median and were mostly too high, most of all in the magnets Fe and FeSn, at 1.7 and 2.6 times the measured."}, "notes": ["BoltzTraP2 interpolated the bands from 252 irreducible k-points. The sums over the Fermi surface are at 300 K, without spin–orbit coupling. The plasma frequency is Drude's, unscreened. All electrons are taken to have one mean free path λ, which isn't calculated. Correlations that make electrons heavier are left out.", "These are the figures of the magnetic order that is given, and can change much with that order.", "The remaining notes are on the crystal's structure and ground state.", "r²SCAN can give a metal moments that are too large, or that the real one lacks, and can choose the wrong order."], "structure": {"cell": {"a": 5.789, "c": 5.949}, "sites": [["Ba", "1a", 0, 0, 0], ["Sr", "1c", 0.5, 0.5, 0], ["Ca", "2e", 0, 0.5, 0.5], ["Ni", "1d", 0.5, 0.5, 0.5]], "relaxed_in": "r²SCAN", "starting_structure": "a calculated one from the Alexandria database"}, "values": {"plasma_frequency_eV": 2.49, "rms_fermi_velocity_1e5_m_per_s": 3.74, "resistivity_times_mean_free_path_1e-16_ohm_m2": 33.1, "lowest_plasma_frequency_eV": 2.45, "highest_plasma_frequency_eV": 2.56, "resistivity_times_mean_free_path_along_best_axis_1e-16_ohm_m2": 31.1, "resistivity_times_mean_free_path_along_worst_axis_1e-16_ohm_m2": 34.1, "spin_polarisation_of_current_percent": -3}, "ground_state": {"method": "r²SCAN", "program": "dft", "energy_above_hull_meV_per_atom": 78, "magnetic_order": "ferromagnetic"}, "notes_on_the_results": {"notes": ["The plasma frequency is 2.45 eV in the ab plane and 2.56 along c, with a root mean square of 2.49.", "The resistivity times λ is 34.1 × 10⁻¹⁶ Ω m² in the ab plane and 31.1 along c, with a harmonic mean of 33.1.", "The mean plasma frequency is 1.73 eV for the majority spin and 1.79 eV for the minority spin, which add in squares. In these sums the two spins have 0.19 and 0.49 states per eV and atom, with root-mean-square velocities of 4.95 and 3.15 × 10⁵ m/s. With one relaxation time, the current's spin polarisation is 3%, in favour of the minority spin."]}, "run_times": {"this_property": ["r²SCAN single point with band energies (5 atoms, 432 k-points, bands at 48 k-points, spin-polarised): 43 s on 4 vCPUs (AMD EPYC).", "r²SCAN single point with band energies, 4 runs (5 atoms, 432 k-points, spin-polarised): from 15 s (bands at 112 k-points) to 18 s (bands at 320 k-points) on 16 vCPUs (AMD EPYC), summing to 66 s.", "BoltzTraP2, band interpolation and Boltzmann transport, 3 runs (5 atoms, 10 bands): from 4 s (48 irreducible k-points) to 4 s (252 irreducible k-points) on 4 vCPUs (AMD EPYC), summing to 12 s.", "Together these used 21 vCPU-minutes."]}}